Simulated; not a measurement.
{"reaction": "SiMe2(NMe2)2 + HF → SiMe2F(NMe2) + HNMe2", "what": "Exchange of NMe2 in bis(dimethylamino)dimethylsilane with HF, in the gas", "ligands": {"Me": "methyl", "NMe2": "dimethylamido"}, "about": "Each species is calculated as one uncharged molecule in vacuum, in its lowest form found, whatever its form in a real solid, liquid or vapour. Molecules are chosen to fill series, and some have never been made.", "series": ["Exchange of X in SiMe2X2 with HF, in the gas", "Exchange of NMe2 in SiMe2(NMe2)2 with a co-reactant, in the gas"], "method": {"program": "The DFT code, in Gaussian basis sets, with all electrons and scalar relativity (X2C).", "structures": "Shapes, conformers and spins were searched with the learned potential OrbMol-v2. The lowest few of each spin were then relaxed in PBE0-D3(BJ), which also gave the harmonic vibrations. That used x2c-TZVPPall on C and H, and the energies' basis on other atoms.", "energies": "Single points on those structures, each with a search for lower electronic states, in x2c-TZVPPall (quadruple zeta from K on) with added diffuse functions, and with no counterpoise correction. Open shells are unrestricted, and so is a singlet where that lowers it. Each species has the spin that is lowest in ωB97M-V, which is the main method. ωB97M(2) is a double hybrid.", "CCSD(T)": "On restricted Hartree–Fock orbitals, in x2c-TZVPPall, plus MP2's change on going to x2c-QZVPPall with added diffuse functions. Hf to Hg instead have cc-pwCVTZ-PP and cc-pwCVQZ-PP, with core potentials. The valence is correlated, with any shells just under it, and the rest is frozen. It isn't extrapolated to a complete basis.", "thermal_terms": "An ideal gas at 1 bar, of rigid rotors with PBE0-D3(BJ)'s unscaled harmonic vibrations. The entropy of modes under about 100 cm⁻¹ is damped by Grimme's formula. Only one conformer counts, so entropies and free energies of floppy molecules are rough. All the methods share these terms, and the spin–orbit shift.", "charges_and_bond_orders": "Intrinsic charges and spin populations come from the DFT code's own form of intrinsic atomic orbitals, and bond orders are Wiberg–Mayer indices in similar orbitals.", "spin_orbit_coupling": "Only degenerate radicals' first-order lowering is counted, from their PBE0 orbitals, or for a free atom from the DFT code's built-in PBE atom."}, "check_against_measurements": "This reaction counts as unchecked, as the check had too few cases like it. On 30 measured exchange enthalpies (nearly all the mean, per ligand, of replacing all of a centre's halides, methyls or hydrides with HF or water), ωB97M-V is off by a mean of 5 kJ/mol (11%), and passes the marks that were set beforehand.", "check_of_the_search": "Of 139 random reactions that were searched again, with 2.5 times the effort and other random starts, 0 of 263 species and 2 of 32 saddles came out over 4 kJ/mol lower. The largest fall in a barrier was 41 kJ/mol (13%). The reaction enthalpies moved by a mean of 0.1 kJ/mol (0.04%). That leaves out 1 whose repeat hadn't ended.", "products_less_reactants": {"enthalpy_at_298_K_kJ_per_mol": {"ωB97M-V": -93.0, "PBE0-D3(BJ)": -87.6, "r²SCAN-D4": -97.4, "ωB97M(2)": -92.3, "CCSD(T)": -91.3}, "agreement": "The 5 values agree on its sign. They span 10 kJ/mol, or 11% of ωB97M-V's.", "its_parts_kJ_per_mol": {"ωB97M-V electronic energy": -98.2, "spin–orbit shift": 0.0, "PBE0-D3(BJ) zero-point energy": 9.3, "heating to 298 K": -4.0}, "PBE0-D3(BJ)_entropy_at_298_K_J_per_mol_K": 34, "ωB97M-V_Gibbs_energy_at_1_bar_kJ_per_mol": {"298 K": -103, "500 K": -111, "700 K": -118}, "D3(BJ)_dispersion's_part_of_PBE0's_value_kJ_per_mol": 15.1}, "barrier": {"path": "One step, in the reactant's spin, in which one molecule of the co-reactant binds to the centre, and passes a hydrogen to the leaving ligand's donor atom. No other mechanism was searched, and one may be faster. Any complex of the two reactants isn't calculated here. Where a Lewis acid meets a base such as NH3 or H2O, the barrier from their complex can be higher by 100 kJ/mol or more.", "search": "It's the lowest found in 24 tries with the learned potential OrbMol-v2, refined in PBE0-D3(BJ). Only the potential's own saddle, which lies close by, was followed downhill to both sides.", "check_against_measurements": "This kind of step is unchecked, as the check had no such case. A check on 9 measured activation energies (of β-hydride elimination from alkyls of B, Al and Ga, and of the decay of SiH4, Si2H6 and GeH4) missed its marks, as only 5 gave a saddle in PBE0. With ωB97M-V added for such saddles, 9 of the same cases give one, and ωB97M-V is off by a mean of 10 kJ/mol (6.3%), and most on Si2H6, whose saddle lies under its products. Its changes between like molecules are 83% off, and too few are clear for a verdict.", "from_the_separate_reactants_to_the_saddle_without_tunnelling": {"enthalpy_at_298_K_kJ_per_mol": {"ωB97M-V": 7.6, "PBE0-D3(BJ)": 10.5, "r²SCAN-D4": 0.7, "ωB97M(2)": 9.6, "CCSD(T)": 14.9}, "agreement": "The 5 values leave its sign open, as at least one is within 4 kJ/mol of zero. They span 14 kJ/mol, or 186% of ωB97M-V's.", "its_parts_kJ_per_mol": {"ωB97M-V electronic energy": 1.6, "spin–orbit shift": 0.0, "PBE0-D3(BJ) zero-point energy": 12.9, "heating to 298 K": -6.9}, "PBE0-D3(BJ)_entropy_at_298_K_J_per_mol_K": -155, "ωB97M-V_Gibbs_energy_at_1_bar_kJ_per_mol": {"298 K": 54, "500 K": 86, "700 K": 118}, "D3(BJ)_dispersion's_part_of_PBE0's_value_kJ_per_mol": -9.0}, "saddle_in_PBE0-D3(BJ)": {"imaginary_wavenumber_cm⁻¹": 232, "breaking": [{"bond": "F–H", "length_Å": 1.393, "order": 0.19}, {"bond": "Si–N", "length_Å": 1.906, "order": 0.54}], "forming": [{"bond": "N–H", "length_Å": 1.088, "order": 0.63}, {"bond": "Si–F", "length_Å": 2.289, "order": 0.16}], "moving_hydrogen's_intrinsic_charge_e": 0.36, "centre's_intrinsic_charge_e": 1.37, "atoms_Å": "Si 0.000 0.000 0.000; C 1.527 0.863 0.717; H 1.357 1.854 1.145; H 2.295 0.965 -0.053; H 1.954 0.238 1.506; C 0.555 -1.761 -0.220; H 0.356 -2.359 0.671; H 0.011 -2.227 -1.040; H 1.630 -1.794 -0.418; C -0.705 -0.272 2.773; N -1.153 0.269 1.494; C -1.648 1.639 1.605; H -0.390 -1.306 2.645; H -1.521 -0.242 3.498; H 0.133 0.309 3.162; H -2.034 1.956 0.639; H -0.846 2.314 1.910; H -2.449 1.688 2.346; C -1.289 0.463 -2.440; N -0.432 0.924 -1.371; C 0.023 2.273 -1.601; H -2.179 1.098 -2.534; H -0.753 0.500 -3.398; H -1.630 -0.549 -2.246; H -0.824 2.970 -1.669; H 0.678 2.620 -0.804; H 0.577 2.348 -2.546; F -2.027 -1.039 -0.217; H -1.881 -0.366 0.993"}}, "rates": {"method": "Transition-state theory for this one path, with no tunnelling or recrossing, for a free precursor molecule in 100 Pa of the co-reactant. It's capped where the step or its reverse would outrun the collisions of hard spheres 5 Å across. Where the two bind by over about 90 kJ/mol, most of the precursor can be held as their complex, and reacts more slowly than this. It's the forward rate alone, in the high-pressure limit, so a small molecule at a reactor's pressure can be far slower, and a surface far faster. The rates aren't checked against measurements, and an error of 10 kJ/mol changes one 8-fold at 300 °C. The methods share their entropies, whose error can be tenfold too, and isn't in the spread.", "200 °C": {"log10_of_the_rate_per_s": {"ωB97M-V": 1.0, "PBE0-D3(BJ)": 0.7, "r²SCAN-D4": 1.8, "ωB97M(2)": 0.8, "CCSD(T)": 0.2}, "spread_across_methods_in_powers_of_ten": 1.6, "in_ωB97M-V": {"set_by": "the saddle", "ΔH_kJ_per_mol": 6, "log10_of_the_prefactor_of_exp(−ΔH/RT)_per_s": 1.6}}, "300 °C": {"log10_of_the_rate_per_s": {"ωB97M-V": 1.2, "PBE0-D3(BJ)": 0.9, "r²SCAN-D4": 1.8, "ωB97M(2)": 1.0, "CCSD(T)": 0.5}, "spread_across_methods_in_powers_of_ten": 1.3, "in_ωB97M-V": {"set_by": "the saddle", "ΔH_kJ_per_mol": 5, "log10_of_the_prefactor_of_exp(−ΔH/RT)_per_s": 1.7}}, "400 °C": {"log10_of_the_rate_per_s": {"ωB97M-V": 1.3, "PBE0-D3(BJ)": 1.1, "r²SCAN-D4": 1.9, "ωB97M(2)": 1.2, "CCSD(T)": 0.8}, "spread_across_methods_in_powers_of_ten": 1.1, "in_ωB97M-V": {"set_by": "the saddle", "ΔH_kJ_per_mol": 5, "log10_of_the_prefactor_of_exp(−ΔH/RT)_per_s": 1.7}}}, "species": [{"species": "SiMe2(NMe2)2", "name": "bis(dimethylamino)dimethylsilane", "formula": "C6H18N2Si", "spin": "singlet", "starts_relaxed": {"by the learned potential": 32, "by DFT, until clearly higher": 1}, "in_PBE0-D3(BJ)": {"bonds_to_the_centre": [{"ligand": "Me", "count": 2, "distances_Å": {"Si–C": 1.873}, "bond_order": 0.84, "relaxed_force_constant_N_per_m": 280, "ligand's_intrinsic_charge_e": -0.32}, {"ligand": "NMe2", "count": 2, "distances_Å": {"Si–N": 1.725}, "bond_order": 0.84, "relaxed_force_constant_N_per_m": 393, "ligand's_intrinsic_charge_e": -0.36}], "angles_degrees": {"C–Si–C": [109], "C–Si–N": [108, 114], "N–Si–N": [106]}, "centre's_charge_e": {"intrinsic": 1.36, "Bader": 3.01}, "dipole_moment_D": 0.07, "highest_filled_level_eV": -5.99, "orbital_gap_eV": 5.73, "zero_point_energy_kJ_per_mol": 628.7, "entropy_at_298_K_J_per_mol_K": 477, "strongest_harmonic_infrared_bands_[cm⁻¹,km/mol]": [[1022, 224], [1241, 133], [1327, 146], [2971, 428], [3013, 203]], "atoms_Å": "Si 0.000 0.000 0.000; C 1.842 0.136 0.307; H 2.139 1.159 0.547; H 2.374 -0.159 -0.602; H 2.187 -0.516 1.112; C -0.422 -1.795 -0.328; H -0.202 -2.379 0.570; H -1.482 -1.927 -0.557; H 0.159 -2.224 -1.147; C -0.241 0.728 2.696; N -0.808 0.657 1.376; C -2.242 0.797 1.371; H 0.846 0.664 2.657; H -0.602 -0.078 3.353; H -0.500 1.678 3.180; H -2.620 0.770 0.348; H -2.544 1.755 1.814; H -2.743 0.002 1.943; C -0.714 0.389 -2.682; N -0.542 0.919 -1.356; C -0.459 2.358 -1.331; H -1.619 0.799 -3.150; H 0.130 0.631 -3.346; H -0.819 -0.695 -2.658; H -1.364 2.810 -1.757; H -0.362 2.712 -0.304; H 0.398 2.738 -1.908"}}, {"species": "HF", "name": "hydrogen fluoride", "formula": "HF", "smiles": "F", "spin": "singlet"}, {"species": "SiMe2F(NMe2)", "name": "(dimethylamino)fluorodimethylsilane", "formula": "C4H12FNSi", "spin": "singlet", "starts_relaxed": {"by the learned potential": 24, "by DFT, until clearly higher": 1}, "in_PBE0-D3(BJ)": {"bonds_to_the_centre": [{"ligand": "Me", "count": 2, "distances_Å": {"Si–C": 1.858}, "bond_order": 0.87, "relaxed_force_constant_N_per_m": 299, "ligand's_intrinsic_charge_e": -0.3}, {"ligand": "F", "count": 1, "distances_Å": {"Si–F": 1.618}, "bond_order": 0.62, "relaxed_force_constant_N_per_m": 453, "ligand's_intrinsic_charge_e": -0.58}, {"ligand": "NMe2", "count": 1, "distances_Å": {"Si–N": 1.708}, "bond_order": 0.89, "relaxed_force_constant_N_per_m": 438, "ligand's_intrinsic_charge_e": -0.34}], "angles_degrees": {"C–Si–C": [113], "C–Si–F": [105], "C–Si–N": [110], "F–Si–N": [112]}, "centre's_charge_e": {"intrinsic": 1.52, "Bader": 3.05}, "dipole_moment_D": 1.77, "highest_filled_level_eV": -6.54, "orbital_gap_eV": 6.29, "zero_point_energy_kJ_per_mol": 419.7, "entropy_at_298_K_J_per_mol_K": 413, "strongest_harmonic_infrared_bands_[cm⁻¹,km/mol]": [[813, 114], [856, 113], [886, 165], [1034, 152], [2991, 172]], "atoms_Å": "Si 0.000 0.000 0.000; C 1.337 -0.829 -0.989; H 0.941 -1.654 -1.584; H 1.788 -0.105 -1.670; H 2.135 -1.215 -0.352; C -1.213 0.939 -1.048; H -0.672 1.604 -1.724; H -1.877 1.561 -0.446; H -1.825 0.266 -1.651; F 0.756 1.121 0.889; C -0.135 -2.249 1.605; N -0.813 -1.141 0.977; C -2.105 -0.879 1.566; H 0.821 -2.446 1.122; H -0.739 -3.162 1.531; H 0.057 -2.066 2.671; H -2.608 -0.059 1.053; H -2.028 -0.615 2.629; H -2.749 -1.763 1.491"}}, {"species": "HNMe2", "name": "dimethylamine", "formula": "C2H7N", "smiles": "CNC", "spin": "singlet"}], "run_times": ["search over shapes, conformers and spins, with the learned potential OrbMol-v2, 4 runs (2 to 27 atoms): 10 to 85 s each on 4 vCPUs (AMD EPYC).", "PBE0-D3(BJ) relaxations and vibrations, in the DFT code, 2 runs (19 to 27 atoms): 41 to 85 s each on 8 vCPUs (AMD EPYC).", "single points in four functionals, with PBE0's charges and bond orders, in the DFT code, 2 runs (19 to 27 atoms): 47 to 93 s each on 8 vCPUs (AMD EPYC).", "PBE0-D3(BJ) relaxations and vibrations, in the DFT code, 2 runs (2 to 10 atoms): 4 to 17 s each on 4 vCPUs (AMD EPYC).", "single points in four functionals, with PBE0's charges and bond orders, in the DFT code, 2 runs (2 to 10 atoms): 9 to 28 s each on 4 vCPUs (AMD EPYC).", "CCSD(T) in a triple-zeta basis, and MP2 in a quadruple-zeta one, in the DFT code (27 atoms): 379 s on 32 vCPUs (AMD EPYC).", "CCSD(T) in a triple-zeta basis, and MP2 in a quadruple-zeta one, in the DFT code (2 atoms): 3 s on 4 vCPUs (AMD EPYC).", "CCSD(T) in a triple-zeta basis, and MP2 in a quadruple-zeta one, in the DFT code (19 atoms): 136 s on 16 vCPUs (AMD EPYC).", "CCSD(T) in a triple-zeta basis, and MP2 in a quadruple-zeta one, in the DFT code (10 atoms): 11 s on 8 vCPUs (AMD EPYC).", "search for the saddle point, with the learned potential OrbMol-v2 (29 atoms): 662 s on 4 vCPUs (AMD EPYC).", "PBE0-D3(BJ) saddle search and vibrations, in the DFT code (29 atoms): 59 s on 16 vCPUs (AMD EPYC).", "single points in four functionals, with PBE0's charges and bond orders, in the DFT code (29 atoms): 65 s on 16 vCPUs (AMD EPYC).", "CCSD(T) in a triple-zeta basis, and MP2 in a quadruple-zeta one, in the DFT code (29 atoms): 34 s on one H100."]}